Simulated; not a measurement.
{"formula": "BaZnS2", "space_group": "Pnma", "property": "lattice thermal conductivity", "of": {"temperature_K": 600}, "method": {"name": "the phonons' Boltzmann equation with three-phonon, four-phonon and isotope scattering, and wave-like tunnelling between branches, on forces from r²SCAN+rVV10", "program": "The DFT code, phono3py 4.13 and FourPhonon 1.3, with our own scripts for the force constants", "known_error": "In our tests near 300 K, some in PBEsol, crystals that were too anharmonic for this method or had imaginary modes came out at 0.3 to 4 times the measured value."}, "notes": ["The crystal is taken as perfectly ordered, and any mixing of its elements on one kind of site, as in a solid solution, would usually lower the conductivity, and greatly if their masses differ widely.", "An element's sites are numbered in the order in which the structure lists them.", "Wavevectors q are in the reciprocal axes of the conventional cell.", "The remaining notes are on the crystal's structure and ground state.", "The gap in r²SCAN+rVV10 is typically 20 to 30% too narrow, by our tests."], "caution": "Some of these results are doubtful; see the notes after them.", "structure": {"cell": {"a": 7.008, "b": 4.023, "c": 13.862}, "sites": [["Ba", "4c", 0.2316, 0.25, 0.1272], ["Zn", "4c", 0.2569, 0.25, 0.8617], ["S", "4c", 0.0125, 0.25, 0.7454], ["S", "4c", 0.2553, 0.25, 0.4494]], "relaxed_in": "r²SCAN+rVV10", "starting_structure": "a calculated one from the Open Quantum Materials Database"}, "values": {"conductivity_W_per_m_K": null}, "ground_state": {"method": "r²SCAN+rVV10", "program": "dft", "energy_above_hull_meV_per_atom": 27, "magnetic_order": "none"}, "notes_on_the_results": {"notes": ["The conductivity isn't settled, since in displacements as large as thermal motion's at 600 K the cubic forces are 31.9% of the harmonic ones, and we trust force constants of the lattice at rest only up to 30%. The fitted force constants give no imaginary phonon.", "Its phonons' widths are on average 10.4% of their frequencies, where we trust this perturbation theory only up to 8%. Without four-phonon scattering, whose calculated rates are unsure once they are so high, the mean width would be 6.5%. The solution itself came to 0.74 W/(m K), as a mean over directions. That and the figures below may be far off, and count as no values. In our tests, crystals that were too anharmonic mostly came out at 0.4 to 0.9 times their measured conductivities, but CuI at 4 times. The force constants were fitted to the forces in 86 randomly displaced supercells, with Born charges found by perturbation theory with r²SCAN.", "By direction, the solution came to 0.59 W/(m K) along a, 0.99 along b and 0.64 along c.", "The heat capacity is 1.67 MJ/(m³ K). In displacements as large as classical thermal motion's, the cubic forces are 32% of the harmonic ones. The strongest bonds set that figure, which says little of a loosely held atom. Over all the modes, most of which carry little heat, the phonons' widths are on average 10.4% of their frequencies, and would be 6.5% without four-phonon scattering. Four-phonon collisions make 31% of the scattering of those that carry the heat.", "Half of the heat is carried by phonons below 67 cm⁻¹, and nine tenths below 208, in a spectrum that reaches 387. Half is carried by free paths of over 2.1 nm, in modes that hold 3.4% of the heat capacity. Half is carried by phonons that are faster than 1.9 km/s, and half by those that live longer than 1.3 ps. These medians follow whichever modes still carry the heat, so more scattering can raise them.", "By frequency, in steps of 50 cm⁻¹ from zero, the shares of the heat are 38, 32, 13, 6, 2, 3 and 4%, with 2% above 350. By branch, counted from the lowest at each wavevector, the first 6 carry 9, 12, 9, 6, 8 and 3%, and the other 42 together 53%.", "These are the 8 modes with the largest shares of the heat on this mesh of 455 wavevectors, each with its number of equivalent wavevectors, its frequency, speed and lifetime, and their joint share: branch 5 at q = (0, 1/13, 1/5), ×4, 42 cm⁻¹, 5.0 km/s, 4.4 ps, 3.2%; branch 4 at q = (0, 0, 1/5), ×2, 22 cm⁻¹, 4.5 km/s, 9.6 ps, 2.3%; branch 7 at q = (0, 1/13, 2/5), ×4, 57 cm⁻¹, 4.4 km/s, 4.5 ps, 1.9%; branch 2 at q = (0, 0, 1/5), ×2, 16 cm⁻¹, 3.2 km/s, 16 ps, 1.9%; branch 2 at q = (1/7, 0, 1/5), ×4, 22 cm⁻¹, 2.7 km/s, 8.4 ps, 1.9%; branch 3 at q = (0, 1/13, 2/5), ×4, 29 cm⁻¹, 2.6 km/s, 9.7 ps, 1.5%; branch 2 at q = (1/7, 0, 0), ×2, 16 cm⁻¹, 2.4 km/s, 13 ps, 1.4%; branch 2 at q = (1/7, 1/13, 0), ×4, 24 cm⁻¹, 2.7 km/s, 6.4 ps, 1.4%. The modes nearest Γ also stand for the longer waves that the mesh misses, so their shares, and those of the lowest frequencies, depend on the mesh. The four-phonon rates are sampled at random, so the lifetime and share of a mode that is scattered mostly that way can be far off.", "It would be 53% higher without four-phonon scattering, the same with one isotope of each element, and 1% lower by relaxation times, which treat every collision as resisting the flow. Tunnelling between modes gives 30% of it, or 0.22 W/(m K), which is left out of the shares of the heat above. Our own correction for the longest sound waves, which phono3py's mesh samples poorly, gives 6% of the conductivity. In grains of 100 nm, whose walls scatter every phonon, it is 0.70 W/(m K), or 95% as much. That includes 0.22 W/(m K) of tunnelling, which was calculated again with the walls' scattering added to the modes' widths. Of the heat in those grains, tunnelling aside, half is carried below 71 cm⁻¹ and nine tenths below 225, and the lowest three branches carry 28%. With tunnelling, the conductivity within such a grain is 0.57 W/(m K) along a, 0.95 along b and 0.59 along c. Tunnelling isn't calculated again for the mean values without four-phonon scattering and with one isotope of each element, but is held at 0.22 W/(m K).", "By the fitted force constants, the lowest optical mode at Γ is 17 cm⁻¹, moving the atoms mostly along a, with 78% of its kinetic energy on Ba and 14% on S (13% on S1); and the lowest mode of the waves that double the cell, at q = (0, 0, 1/2), is 16 cm⁻¹, moving the atoms mostly along a, with 74% of its kinetic energy on Ba, 13% on S (13% on S1) and 13% on Zn. Under 40 cm⁻¹ the fit can be off by tens of cm⁻¹, and can hide a weak instability. A mode can be low because its atoms are heavy, so these shares needn't show which atom is held most loosely.", "At 600 K its phonons are strongly damped. Heat then also shifts their frequencies, which is left out, and can change the value by a third or more.", "A separate calculation of its harmonic spectrum, by frozen waves, found no imaginary mode at its own wavevectors."]}, "run_times": {"this_property": ["Drawing of randomly displaced supercells: 2 s on 4 vCPUs (AMD EPYC).", "r²SCAN+rVV10 single point, 31 runs: from 17 s (48 atoms, 2×2×2 k-mesh) to 3.1 min (48 atoms, 18 k-points) on 4 vCPUs, summing to 28 min.", "r²SCAN+rVV10 single point, 59 runs: from 8 s (80 atoms, 2 k-points) to 42 s (80 atoms, 16 k-points) on 16 vCPUs, summing to 19 min.", "r²SCAN DFPT permittivity and Born charges with their ground state (16 atoms, 48 k-points, further k-points of its own for the field's response): 26 s on 16 vCPUs (AMD EPYC).", "phono3py and FourPhonon, phonon Boltzmann transport with three-phonon scattering and randomly sampled four-phonon processes, after a fit of force constants to given forces (16 atoms, 455 three-phonon q-points): 4.0 min on 16 vCPUs (AMD EPYC).", "Together these used 8.1 vCPU-hours."]}}